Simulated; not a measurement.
{"formula": "CoNi12Ge3", "space_group": "P4/mmm", "property": "relaxed structure and formation energy", "method": {"name": "r²SCAN", "program": "dft", "known_error": "On magnetic metals in our tests, it missed measured formation enthalpies by 0.08 eV per atom and volumes by 2% on average. Its competing phases and elements may have used any of our builds. Put on one zero, their energies agreed within 0.13 meV per atom in nine of ten, but about one magnetic run in fifty ended in another state."}, "notes": ["A learned potential took the relaxation's first steps, and DFT finished it. No distortion of lower symmetry was looked for, except any that an order of spins or orbitals brings, so the crystal may be unstable against one.", "The hull is built from a list of measured and predicted phases of these elements, in the same method. Most of those were relaxed by a learned potential and then loosely by DFT, which in a few left the potential's cell as it was.", "In our tests the cohesive energies of 22 transition metals missed by 0.4 eV per atom on average, and a compound carries its elements' errors in proportion.", "The states at the Fermi level are averaged over about 0.1 eV.", "A label such as Ni1 counts that element's sites, in the structure's order.", "The formation energy is relative to ferromagnetic fcc Co (lower in r²SCAN than its usual form), ferromagnetic fcc Ni and diamond Ge.", "Our list of phases has no other structure of this formula, so none was compared.", "r²SCAN puts the magnetic metals Cr, Fe and Co too low in energy beside many of their compounds, so one that has been made can seem unstable, most of all where that element is among its competing phases. In our tests, the formation energies of CoSb, Co₂P, Zr₂Co, HfCo₂, FeGe, FeSi and Cr₃Si lay about 0.1 to 0.2 eV per atom above measured ones, but those of Pt's alloys with Cr or Fe (CrPt₃, FePt, FePt₃ and Fe₃Pt) lay about as far below.", "r²SCAN can give a metal moments that are too large, or that the real one lacks, and can choose the wrong order."], "caution": "Some of these results are doubtful; see the notes after them.", "structure": {"cell": {"a": 3.523, "c": 14.105}, "sites": [["Co", "1a", 0, 0, 0], ["Ni", "1c", 0.5, 0.5, 0], ["Ni", "1d", 0.5, 0.5, 0.5], ["Ni", "2h", 0.5, 0.5, 0.2492], ["Ni", "4i", 0, 0.5, 0.1224], ["Ni", "4i", 0, 0.5, 0.3743], ["Ge", "1b", 0, 0, 0.5], ["Ge", "2g", 0, 0, 0.2489]], "relaxed_in": "r²SCAN", "before_relaxation": {"source": "a calculated one from the Alexandria database", "space_group": "P4/mmm", "cell": {"a": 3.566, "c": 14.251}, "sites": [["Co", "1a", 0, 0, 0], ["Ni", "1c", 0.5, 0.5, 0], ["Ni", "1d", 0.5, 0.5, 0.5], ["Ni", "2h", 0.5, 0.5, 0.2484], ["Ni", "4i", 0, 0.5, 0.1211], ["Ni", "4i", 0, 0.5, 0.374], ["Ge", "1b", 0, 0, 0.5], ["Ge", "2g", 0, 0, 0.2481]]}}, "values": {"formation_energy_eV_per_atom": -0.17, "energy_above_hull_meV_per_atom": 16, "cohesive_energy_eV_per_atom": 4.68, "band_gap_eV": 0.0, "states_at_fermi_level_per_eV_per_atom": 0.61, "unenhanced_sommerfeld_coefficient_mJ_per_K2_per_mol_of_atoms": 1.44, "density_g_per_cm3": 9.3, "volume_Å3_per_atom": 10.94, "magnetic_order": "ferromagnetic", "kind_of_order_is_decided_in_this_method": false, "net_moment_μB_per_formula_unit": 5.51, "dimensions_of_bonding": 3, "is_polar": false, "nearest_neighbours_Å": {"Co–Ni": 2.47, "Ni–Ni": 2.47, "Ni–Ge": 2.49}, "neighbours": {"Co": "12 Ni (8 at 2.47 and 4 at 2.49 Å) [cuboctahedron]", "Ni1": "8 Ni at 2.47 Å and 4 Co at 2.49 Å [cuboctahedron]", "Ni2, Ni3 and Ni5": "4 Ge at 2.49 to 2.50 Å and 8 Ni at 2.49 to 2.51 Å [cuboctahedron]", "Ni4": "2 Co at 2.47 Å, 8 Ni (2 at 2.47, 4 at 2.49 and 2 at 2.51 Å) and 2 Ge at 2.51 Å [cuboctahedron]", "Ge1 and Ge2": "12 Ni at 2.49 to 2.51 Å [cuboctahedron]"}, "shortest_distances_of_other_pairs_Å": {"Co–Ge": 3.51, "Co–Co": 3.52, "Ge–Ge": 3.52}, "lowest_mixture_of_other_formulas": [{"formula": "Ni3Ge", "space_group": "Pm-3m", "share_of_atoms": 0.75, "formation_energy_eV_per_atom": -0.244, "structure_is_from": "the Materials Project"}, {"formula": "CoNi8", "space_group": "I4/mmm", "share_of_atoms": 0.161, "formation_energy_eV_per_atom": -0.007, "structure_is_from": "Alexandria"}, {"formula": "CoNi", "space_group": "Pmma", "share_of_atoms": 0.089, "formation_energy_eV_per_atom": -0.024, "structure_is_from": "our own calculations"}], "energy_above_that_mixture_meV_per_atom": 16}, "notes_on_the_results": {"notes": ["The relaxed crystal is itself among the listed phases, one from Alexandria.", "The magnetic order is undecided, since the lowest states are too close to rank with confidence."]}, "run_times": {"relaxation_and_ground_state": ["The learned potential PET-OMat, first guess at the structure, which DFT may not use (16 atoms): 12 s on 4 vCPUs (AMD EPYC).", "r²SCAN single point, 6 runs (16 atoms): from 21 s (50 k-points, spin-polarised) to 34 s (288 k-points, spin-polarised, light settings) on 4 vCPUs, summing to 2.4 min.", "r²SCAN single point, 5 runs (spin-polarised): from 27 s (32 atoms, 98 k-points, light settings) to 4.1 min (32 atoms, 784 k-points) on 16 vCPUs (AMD EPYC), summing to 7.2 min.", "r²SCAN single point (64 atoms, 72 k-points, spin-polarised, light settings): 6 s on one H100 GPU.", "r²SCAN relaxation (16 atoms, 256 k-points, spin-polarised, 5 steps): 2.8 min on 4 vCPUs (Intel Xeon).", "r²SCAN single point, 3 runs (spin-polarised, light settings): from 57 s (16 atoms, 196 k-points) to 93 s (32 atoms, 98 k-points) on 4 vCPUs, summing to 3.7 min.", "r²SCAN single point, 6 runs (spin-polarised, light settings): from 28 s (32 atoms, 100 k-points) to 4.1 min (64 atoms, 49 k-points) on 16 vCPUs (AMD EPYC), summing to 12 min.", "r²SCAN single point with band energies (16 atoms, 1,568 k-points, bands at 141 k-points, spin-polarised): 46 s on 16 vCPUs (AMD EPYC).", "Together these used 5.8 vCPU-hours and 6 s of an H100."]}}